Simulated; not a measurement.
{"material": "amorphous Hf₅₀Zr₂₇Si₂₃ oxide", "family": "amorphous high-κ oxides", "design": {"base": "Hf", "second": "Zr", "second_percent": 27, "third": "Si", "third_percent": 23, "fourth": null, "fourth_percent": 0, "nitrogen": 0}, "nominal_atomic_percent": {"Hf": 16.67, "O": 66.67, "Si": 7.67, "Zr": 9.0}, "method": "The learned potential PET-MAD-S 1.6 cooled 6 melts of about 100 atoms (starting temperature 4200 to 4500 K) at 92 to 99 K/ps, with its pressure corrected to DFT's, to 45% of their starting temperature, and then to 300 K in a few ps. r²SCAN+rVV10 then relaxed each glass's atoms and volume at 0 K. Springs kept the hot anions from pairing. So fast a quench leaves more disorder than a real glass has, and the composition may really crystallise or unmix. VASP then calculated the cells in r²SCAN+rVV10 at one k-point, without spin. A cell counts as relaxed if no force is over 0.15 eV/Å. A learned potential proposes how the ions follow a strain or a field, and directions in which it slides are pinned. That can leave one cell's modulus a fifth too high. The moduli are Voigt's averages, an upper bound. Neighbours are counted within 1.32 times the cation's usual distance to its three nearest anions, and their means are over the cations. The mean bond length averages each kind of bond's median. The formation energy is from the elements' crystals and molecules, whose runs had their own cutoff and k-meshes, with no correction. The electrons' responses are plain r²SCAN's. The spectrum is of independent electrons on a finer mesh, with the empty bands raised by HSE06's shift. Tauc's line is fitted where α is 30,000 to 200,000 per cm, and no gap is given where it ends well below the cells' lowest transitions. The index is at 633 nm, from ε∞ in a finite field, with that spectrum's dispersion.", "check_against_measurements": {"summary": "Against measurements on dense films and bulk glasses of oxides and oxynitrides, this method's mean error, and its root-mean-square error in a change, were: density 1% low and 5% (45 cases); Young's modulus 18% low and 21% (29 cases); index 1% high and 3% (34 cases); dielectric constant κ 3% low and 37% (76 cases); Tauc gap 13% low and 23% (31 cases, and 1 with no value). Over amorphous materials of all sorts, they were 1% high and 2% for 50 bond lengths, and 1% high and 13% for 53 coordination numbers. No formation energy or thermal conductivity was compared.", "properties": {"density": {"bar": "met", "least_change_taken_as_resolved": "12%"}, "Young's modulus": {"bar": "missed, with an error in a change of 21% (23% among films), against a bar of 11% and 64% for predicting no change", "least_change_taken_as_resolved": "26%"}, "refractive index": {"bar": "missed, with an error in a change of 4.1% among films, against a bar of 3.5% and 19% for predicting no change", "least_change_taken_as_resolved": "7%"}, "dielectric constant κ": {"bar": "missed, with an error in a change of 37% (45% among films), against a bar of 15% and 90% for predicting no change", "least_change_taken_as_resolved": "57%"}, "Tauc gap": {"bar": "missed, with an error in a change of 23%, against a bar of 9% and 39% for predicting no change", "least_change_taken_as_resolved": "26%"}, "mean bond length": {"bar": "missed, with an error in a change of 2.7% among films, against a bar of 2% and 22% for predicting no change", "least_change_taken_as_resolved": "4%"}, "mean coordination number": {"bar": "missed, with an error in a change of 13% (15% among films), against a bar of 10% and 69% for predicting no change", "least_change_taken_as_resolved": "17%"}}}, "density_g_per_cm3": {"mean": 6.697, "standard_error": 0.081, "cells": 6}, "youngs_modulus_gpa": {"mean": 122.29, "standard_error": 6.918, "cells": 6}, "refractive_index": {"mean": 1.974, "standard_error": 0.012, "cells": 4}, "static_dielectric_constant": {"mean": 14.751, "standard_error": 0.55, "cells": 4}, "tauc_gap_ev": {"mean": 5.454, "standard_error": 0.008, "cells": 4}, "mean_coordination": {"mean": 5.821, "standard_error": 0.043, "cells": 6}, "mean_bond_length_angstrom": {"mean": 2.035, "standard_error": 0.005, "cells": 6}, "formation_energy_ev_per_atom": {"mean": -3.506, "standard_error": 0.007, "cells": 6}, "reuss_lower_bound_on_youngs_modulus_gpa": 104.769, "neighbours": {"Hf": {"O": {"number": 6.297, "median_distance_angstrom": 2.101}}, "O": {"Hf": {"number": 1.582, "median_distance_angstrom": 2.101}, "Si": {"number": 0.468, "median_distance_angstrom": 1.632}, "Zr": {"number": 0.861, "median_distance_angstrom": 2.132}}, "Si": {"O": {"number": 4.087, "median_distance_angstrom": 1.632}}, "Zr": {"O": {"number": 6.407, "median_distance_angstrom": 2.132}}}, "spectrum": {"note": "Near and below the gap it includes the defect states that so fast a quench leaves.", "photon_energy_ev": [4.5, 5.0, 5.5, 6.0, 6.5, 7.0, 7.5, 8.0, 8.5], "epsilon_2": [0.0, 0.002, 0.036, 0.384, 1.253, 2.483, 3.615, 4.238, 4.535]}, "notes_on_the_results": {"remarks": ["HSE06's highest filled and lowest empty levels at Γ, which may be a defect's, lie 4.94, 5.53, 5.12, 5.28 eV apart in the cells. It puts the six levels on each side of the gap 1.16 eV further apart, on average, than r²SCAN does.", "Tauc's line is fitted to the cells' mean r²SCAN spectrum of independent electrons, raised by that much, where α is 30,000 to 200,000 cm⁻¹. α first reaches 10,000 cm⁻¹ at 5.65 eV and 100,000 cm⁻¹ at 6.30 eV.", "The cells' own indices are 1.975, 1.939, 1.988, 1.994, and those cells' mean density is 6.616 g/cm³."]}, "run_times": ["melt and quench on the learned potential PET-MAD-S 1.6 (with VASP's single points, to correct its pressure), 6 runs (99 to 102 atoms): 3,841 to 9,156 s each on 4 vCPUs (AMD EPYC, Intel Xeon).", "r²SCAN+rVV10 relaxation in VASP, 6 runs (99 to 102 atoms): 316 to 566 s each on 16 vCPUs (AMD EPYC, Intel Xeon).", "r²SCAN response to a field in VASP, 4 runs (99 to 102 atoms): 726 to 2,453 s each on 16 vCPUs (AMD EPYC).", "r²SCAN+rVV10 force constants in VASP, 4 runs (99 to 102 atoms): 542 to 671 s each on 16 vCPUs (AMD EPYC, Intel Xeon).", "r²SCAN+rVV10 elastic constants in VASP, 6 runs (99 to 102 atoms): 712 to 1,953 s each on 16 vCPUs (AMD EPYC, Intel Xeon).", "HSE06 levels in VASP, 4 runs (99 to 102 atoms): 176 to 293 s each on 16 vCPUs (AMD EPYC, Intel Xeon).", "r²SCAN optical spectrum in VASP, 4 runs (99 to 102 atoms): 448 to 1,290 s each on 16 vCPUs (AMD EPYC)."]}